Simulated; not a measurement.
{"formula": "Y2MgAl", "space_group": "Fm-3m", "property": "orbital make-up of the electronic states", "method": {"name": "r²SCAN, with Löwdin's projections of the states", "program": "our DFT code", "known_error": "In our tests on 61 crystals, our DFT code and VASP agreed within 0.05 eV on a centre and 1 point on a share nine times in ten, but another choice of orbitals often changes a share by 10 to 60% of itself, and typically moves a centre by 0.1 eV, or by 0.3 for an early metal's d and 0.7 for a metal's p."}, "notes": ["Our DFT code projects the states on free atoms' orbitals, made orthogonal by Löwdin's method, and our own script averages over energy, so counts and shares are approximate.", "A shell's centre is the mean energy of the middle 80% of its filled states, over all its element's atoms, and its marks are the means around their 10% and 90% points. Its count includes its share of the bonds, so a formally empty shell has one too.", "Energies are from the Fermi level, and states are counted down to −17 eV. A shell may have gaps between its marks, so its centre is a mean and needn't be a level. Weight in a distant band can pull a mark far out, and the centre too.", "Densities of states are of both spins, and are converged to about 5%, except beside narrow peaks and in dips. Those at the Fermi level are averaged over about 0.1 eV, so beside a steep edge they take in its tail.", "The rest of the states lies in shells that aren't named, such as most elements' outer s, or in no orbital, as between the atoms. Most metals' empty p shells aren't projected on, so their neighbours' counts and shares take in part of that weight.", "The d shell of Y is wide enough to take in part of the neighbours' states, so its weight in the filled states and at the Fermi level can be too high."], "values": {"filled_shells": {"Y 4d": {"electrons_per_atom": 2.3, "centre_eV": -1.5, "lower_mark_eV": -3.9, "upper_mark_eV": -0.2}, "Al 3p": {"electrons_per_atom": 2.7, "centre_eV": -1.8, "lower_mark_eV": -3.6, "upper_mark_eV": -0.7}}, "states_at_the_fermi_level_per_eV_per_atom": 0.55, "mean_states_per_eV_per_atom_in_ranges_from_the_fermi_level": {"−1.5 to 0 eV": 0.69, "−0.3 to 0 eV": 0.66, "0 to 0.3 eV": 0.52, "0 to 1.5 eV": 0.7}, "shares_at_the_fermi_level_percent": {"Y 4d": 83, "Al 3p": 3, "the rest": 14}, "states_at_the_fermi_level_per_eV_per_atom_of_its_element": {"Y 4d": 0.91, "Al 3p": 0.059}}, "structure": {"cell": {"a": 7.369}, "sites": [["Y", "8c", 0.25, 0.25, 0.25], ["Mg", "4a", 0, 0, 0], ["Al", "4b", 0.5, 0.5, 0.5]], "relaxed_in": "r²SCAN", "starting_structure": "a calculated one from the Open Quantum Materials Database"}, "ground_state": {"method": "r²SCAN", "program": "our DFT code", "energy_above_hull_meV_per_atom": 0, "magnetic_order": "none"}, "notes_on_the_results": {"notes": ["Within 1.5 eV of the Fermi level the density of states, per eV and atom and averaged over about 0.1 eV, is highest (1.13) at +1.15 eV. Within 1.5 eV of the Fermi level it is lowest (0.45) at +0.65 eV."]}, "run_times": {"this_property": ["Our DFT code, r²SCAN single point with density of states (4 atoms, 8×8×8 k-mesh, 16×16×16 k-mesh for the density of states): 9 s on 4 vCPUs (AMD EPYC)."]}}